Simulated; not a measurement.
{"material": "amorphous Hf₇₃Si₂₇ oxide", "nominal_atomic_percent": {"Hf": 24.33, "O": 66.67, "Si": 9.0}, "how_its_cells_were_made": "The learned potential PET-MAD-S 1.6 cooled 6 melts of about 100 atoms (starting temperature 4200 to 4500 K) at 93 to 98 K/ps, with its pressure corrected to DFT's, to 45% of their starting temperature, and then to 300 K in a few ps. VASP, in r²SCAN+rVV10 without spin, then relaxed each glass's atoms and volume at 0 K. Springs kept the hot anions from pairing. So fast a quench leaves more disorder than a real glass has, and the composition may really crystallise or unmix.", "cell": "Number 3 of 6. One cell's values scatter about the glass's.", "atoms_in_the_cell": {"Hf": 24, "O": 66, "Si": 9}, "structure": {"method": "A learned potential's quench, last relaxed in r²SCAN+rVV10 by our DFT code.", "cubic_cell_side_angstrom": 10.563, "positions_angstrom": {"Hf": [[6.0, 10.28, 8.21], [0.93, 9.35, 10.01], [6.78, 2.83, 9.0], [10.21, 0.94, 2.31], [7.17, 7.54, 7.26], [2.28, 0.43, 6.8], [2.5, 5.86, 4.12], [4.12, 5.18, 7.46], [2.42, 2.65, 3.78], [1.13, 3.92, 6.34], [4.2, 8.32, 6.3], [2.83, 0.56, 1.42], [8.45, 3.97, 2.19], [1.44, 9.17, 4.08], [8.23, 9.66, 4.47], [9.93, 9.71, 7.29], [6.74, 0.72, 1.24], [9.27, 6.41, 5.06], [8.31, 8.86, 10.43], [4.87, 0.17, 3.83], [3.77, 8.16, 9.45], [0.93, 6.46, 8.27], [0.9, 6.73, 1.39], [0.84, 3.5, 0.49]], "O": [[3.98, 9.93, 7.62], [7.39, 2.88, 5.37], [1.81, 7.4, 10.09], [10.04, 5.45, 9.37], [7.38, 4.67, 8.88], [7.73, 7.69, 3.9], [5.54, 8.26, 8.47], [10.33, 8.1, 8.44], [2.87, 7.64, 4.91], [8.89, 5.1, 3.71], [6.0, 5.98, 2.85], [1.23, 4.3, 4.24], [1.5, 9.83, 8.22], [8.62, 10.54, 1.35], [5.1, 1.33, 9.33], [4.26, 3.73, 9.28], [0.36, 5.96, 6.31], [7.94, 7.11, 9.3], [8.94, 8.39, 5.96], [7.91, 9.38, 8.1], [1.97, 4.71, 8.05], [1.42, 2.47, 2.07], [4.99, 1.68, 5.16], [6.15, 9.14, 6.05], [2.95, 9.8, 10.37], [2.91, 1.93, 7.94], [8.54, 2.1, 8.67], [4.92, 0.01, 1.68], [4.9, 4.56, 1.02], [8.77, 0.61, 5.73], [0.14, 1.1, 7.37], [5.44, 3.66, 7.01], [6.93, 2.46, 0.37], [2.33, 4.91, 0.36], [9.8, 10.53, 9.4], [0.85, 9.63, 5.86], [4.58, 7.88, 0.67], [8.03, 5.99, 6.43], [3.06, 4.93, 5.83], [1.52, 0.56, 3.41], [9.95, 9.73, 3.52], [7.26, 8.04, 1.37], [9.86, 3.21, 6.08], [3.87, 1.65, 2.91], [6.85, 0.17, 3.44], [2.91, 7.3, 7.64], [1.96, 2.16, 5.63], [5.2, 8.31, 3.18], [3.0, 6.68, 2.27], [9.62, 2.62, 1.18], [0.74, 7.19, 3.43], [10.16, 8.14, 0.67], [3.9, 4.33, 3.42], [6.73, 10.15, 10.16], [2.87, 2.1, 0.08], [6.51, 1.42, 7.28], [6.52, 3.46, 2.77], [5.32, 6.59, 6.59], [8.13, 5.26, 0.73], [0.04, 5.05, 1.57], [2.86, 9.19, 2.46], [3.37, 10.03, 5.12], [0.47, 2.56, 9.39], [0.87, 0.15, 0.92], [9.24, 2.18, 3.68], [4.23, 6.08, 9.42]], "Si": [[5.33, 4.51, 2.58], [3.95, 8.02, 2.1], [3.87, 4.88, 10.44], [6.63, 7.46, 2.72], [3.71, 2.15, 9.28], [10.01, 1.53, 8.78], [8.87, 2.22, 5.28], [6.03, 2.45, 6.1], [8.42, 5.59, 9.73]]}}, "density": {"method": "The volume that VASP's r²SCAN+rVV10 gave after the learned potential's quench.", "known_error": "It was 4% from the measured density (root mean square) in 45 oxide glasses and dense films.", "g_per_cm3": 7.88}, "thermal_conductivity": {"method": "Calculated by the harmonic theory of Allen and Feldman, in r²SCAN+rVV10 without spin, by our plane-wave PAW DFT code. That relaxed the cell's atoms again at its volume, to 0.003 eV/Å, and found its force constants by perturbation theory, at 500 eV and Γ. They were interpolated to 4×4×4 wavevectors, with the long-ranged forces of the Born charges. A mode's diffusivity sums its couplings to the others by the heat flux, and we gave that sum's delta function a Gaussian's standard deviation of 1.2 meV, which is four spacings of the lower half of the modes. The modes have Bose–Einstein statistics, and the structure is frozen at every temperature. Anharmonicity, the long free paths of sound waves, any electrons' heat and a film's interfaces are left out.", "known_error": "It usually reads low, and it failed its check on films. For about 55 bulk oxide glasses at room temperature, it gave a median 0.8 of the measured value, and 0.65 to 1.1 for eight in ten. About a quarter of those were measured as diffusivities, which we multiplied by our own heat capacities. For 19 oxide and nitride films the median was 0.8 too, but that range was 0.5 to 1.6, and it predicted the changes between one laboratory's films no better than assuming none. In–Zn and In–Ga–Zn oxides read 0.45 to 0.75, and no oxide of Hf or Zr could be checked. Other temperatures are nearly unchecked, and the cold values can be much lower still, as Si₃N₄'s was at 100 K.", "at_300_k_w_per_m_k": 0.766, "along_x_y_and_z_at_300_k_w_per_m_k": [0.761, 0.748, 0.788], "by_temperature_w_per_m_k": {"100 K": 0.377, "150 K": 0.521, "200 K": 0.63, "250 K": 0.709, "300 K": 0.766, "400 K": 0.839, "500 K": 0.881, "600 K": 0.906}}, "dielectric_response": {"method": "Perturbation theory in r²SCAN+rVV10 by our DFT code, on a shifted 2×2×2 mesh, with the ions' part from the harmonic modes at Γ. One soft mode can dominate that part in a cell.", "known_error": "These weren't themselves checked against measurements. In 356 oxide cells both constants were a median 2% above those of a method in VASP, whose static constant erred by about 25% against measured oxides. That one was 1.6 to 1.8 times too high for five of nine films with much La or Zr, and only 0.4 to 0.6 of the four highest measured constants, those of Nb₂O₅, SrTa₂O₆, LaLuO₃ and a bismuth borate.", "electronic_dielectric_constant": 3.94, "static_dielectric_constant": 16.3, "mean_born_charges_e": {"Hf": 4.9, "O": -2.29, "Si": 3.7}}, "run_times": ["r²SCAN+rVV10 relaxation, perturbation theory with a field and Allen–Feldman sums in our DFT code (99 atoms): 749 s on 16 vCPUs (AMD EPYC)."]}